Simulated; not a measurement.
{"conductor": "Pt (fcc)", "space_group": "Fm-3m (225)", "shape": "a free-standing (111) film", "atoms_in_the_bare_cut's_repeat": "Pt5", "cover_on_the_upper_face": "Cl", "nominal_thickness_nm_at_PBEsol's_lattice": 1.13, "series": ["The (111) films of Pt (fcc), with Cl on the upper face", "Covers on the 1.13 nm (111) film of Pt (fcc)"], "about": "The ballistic conductance counts the channels that are open along the current, with the atoms at rest. It's the most that this perfect periodic structure could pass, with ideal contacts, and isn't a resistivity: a real line conducts far less once it's longer than a mean free path, and roughness can scatter its surface's states most.", "method": "Plane-wave PAW DFT in VASP, in PBEsol, r²SCAN, RPBE and PBEsol+SOC, at 450 eV, with the datasets Cl and Pt, about 13 Å of vacuum and no dipole correction. The structure is PBEsol's, and in r²SCAN and RPBE it's scaled evenly to that method's own bulk volume, without being relaxed again. PBEsol+SOC adds spin–orbit coupling to PBEsol's converged potential, without further self-consistency. The self-consistent run, which gives the work function, has a Gaussian smearing of 0.06 eV, and k-points that span 60 Å or more. In its fixed potential we took the bands and their slopes at 1530 k-points in PBEsol, on a mesh that is 3 times as fine near the Fermi level. Our own script then continued each level linearly across its cell of that mesh, found the chemical potential at 300 K, and averaged the number of open channels over the electrons' energies. The bulk's values are calculated likewise, along the same direction. The nominal thickness is that of a layer that holds the conductor's atoms at the bulk's mean volume for an atom. The adsorption energy is over the bare film and half of a molecule of Cl2, at 0 K and with no zero-point energy, so a negative one binds. 1 fΩ m² is 10⁻¹⁵ Ω m², and one quantum is 77.5 µS.", "structure_found_by": "It's a flat cut through the crystal. It keeps PBEsol's bulk lattice along its plane, in the shortest repeat. PBEsol relaxed all its atoms, both as cut and from a shaken start with no symmetry. The shaken one ended no lower, to within 4 meV, so PBEsol then relaxed the other. Longer repeats and other packings weren't searched, so it needn't be the lowest form, and a real film might reconstruct or break up. One Cl atom in each 2 of those repeats was then set on the upper face at 6 places in turn, and the whole film was shaken and relaxed in PBEsol. Those ended up to 0.06 eV apart, and PBEsol relaxed the lowest, in any symmetry that it nearly had and that cost it no energy. It did the same for the next that was over 0.02 eV higher, and this is the lower of the two. Other coverages, other orders and starts beneath the face weren't tried. The cover has one atom in every 2 repeats of the bare film, or 7.5 per nm². It's perfectly ordered, so it changes the bands but scatters nothing. Its atoms lie 2.8 Å apart, in rows that are 4.8 Å apart and run at 60° to [10-1] and 30° to [1-21]. PBEsol's relaxation has 0.1 eV of smearing, and k-points that span 40 Å or more. With those it also tried a start with parallel moments and one with mixed signs. No moment of 0.1 μB stayed that lowers the cell by 3 meV, so the final runs start with no spin.", "tests": "Our sums gave free electrons' exact conductance within 1% in one, two and three dimensions, but they can miscount at a node or a small gap, usually upwards, unless the mesh there is very fine. Several metals' bulk conductances are within about 1% of those that a second code, our DFT code, gave by another method, and CoSi's and CuAl2's within 3%. A finer mesh moved most tested bulks' by at most about 1%. In seven films, of Cu, Ru, Mo, NiAl, MoP, CoSi and NbAs, a cutoff of 600 eV, 5 Å more vacuum, denser k-points or a finer mesh for the bands moved r²SCAN's conductance by at most 1.1%, its excess energy by 0.4% and its work function by 0.03 eV (0.7%). ", "lab_check": "The conductance hasn't been checked against measurements. The work functions missed our check, on 24 clean faces of ten elements, in films of 1.5 nm or more, against Derry, Kern and Worth's recommended values (as arXiv:1902.07811 quotes them). On average r²SCAN's were 0.28 eV (5.9%) off, PBEsol's 0.20 eV (4.2%) and RPBE's 0.41 eV (8.7%), mostly too low, where our mark was 5%. Their changes between faces were 38 to 43% off, against a mark of 35%, though about 89% had the right sign.", "results": {"PBEsol": {"ballistic_conductance_along": {"[10-1]": {"in_quanta_of_2e2_over_h_per_nm_of_width": 21.3, "per_area_of_the_cross_section_per_fOhm_m2": 1.46, "the_bulk's_per_fOhm_m2": 2.14, "over_the_bulk's": 0.682, "over_the_bare_film's": 0.749, "quanta_with_the_chemical_potential_shifted_by_eV": {"-0.2": 21.8, "-0.1": 22.3, "+0.1": 17.6, "+0.2": 15.1}, "conductivity_over_the_bulk's_if_all_states_had_one_lifetime": 0.404}, "[1-21]": {"in_quanta_of_2e2_over_h_per_nm_of_width": 22.6, "per_area_of_the_cross_section_per_fOhm_m2": 1.55, "the_bulk's_per_fOhm_m2": 2.17, "over_the_bulk's": 0.716, "over_the_bare_film's": 0.833, "quanta_with_the_chemical_potential_shifted_by_eV": {"-0.2": 22.8, "-0.1": 23.4, "+0.1": 19.4, "+0.2": 17.5}, "conductivity_over_the_bulk's_if_all_states_had_one_lifetime": 0.472}}, "density_of_states_at_the_chemical_potential_per_eV_and_atom_of_the_conductor": 2.21, "the_bulk's_density_of_states": 2.0, "mean_of_the_two_faces'_work_functions_eV": 5.87, "adsorption_energy_eV_per_atom": -1.0}, "r²SCAN": {"lengths_scaled_by": 1.0068, "ballistic_conductance_along": {"[10-1]": {"in_quanta_of_2e2_over_h_per_nm_of_width": 20.2, "per_area_of_the_cross_section_per_fOhm_m2": 1.38, "the_bulk's_per_fOhm_m2": 2.03, "over_the_bulk's": 0.677, "over_the_bare_film's": 0.744, "quanta_with_the_chemical_potential_shifted_by_eV": {"-0.2": 20.9, "-0.1": 21.6, "+0.1": 16.9, "+0.2": 14.7}, "conductivity_over_the_bulk's_if_all_states_had_one_lifetime": 0.405}, "[1-21]": {"in_quanta_of_2e2_over_h_per_nm_of_width": 21.6, "per_area_of_the_cross_section_per_fOhm_m2": 1.47, "the_bulk's_per_fOhm_m2": 2.06, "over_the_bulk's": 0.715, "over_the_bare_film's": 0.833, "quanta_with_the_chemical_potential_shifted_by_eV": {"-0.2": 21.9, "-0.1": 22.8, "+0.1": 18.8, "+0.2": 16.8}, "conductivity_over_the_bulk's_if_all_states_had_one_lifetime": 0.476}}, "density_of_states_at_the_chemical_potential_per_eV_and_atom_of_the_conductor": 2.1, "the_bulk's_density_of_states": 1.97, "mean_of_the_two_faces'_work_functions_eV": 5.91, "adsorption_energy_eV_per_atom": -1.0}, "RPBE": {"lengths_scaled_by": 1.0189, "ballistic_conductance_along": {"[10-1]": {"in_quanta_of_2e2_over_h_per_nm_of_width": 20.4, "per_area_of_the_cross_section_per_fOhm_m2": 1.37, "the_bulk's_per_fOhm_m2": 2.01, "over_the_bulk's": 0.682, "over_the_bare_film's": 0.748, "quanta_with_the_chemical_potential_shifted_by_eV": {"-0.2": 21.5, "-0.1": 21.7, "+0.1": 16.4, "+0.2": 14.4}, "conductivity_over_the_bulk's_if_all_states_had_one_lifetime": 0.404}, "[1-21]": {"in_quanta_of_2e2_over_h_per_nm_of_width": 21.7, "per_area_of_the_cross_section_per_fOhm_m2": 1.46, "the_bulk's_per_fOhm_m2": 2.04, "over_the_bulk's": 0.716, "over_the_bare_film's": 0.832, "quanta_with_the_chemical_potential_shifted_by_eV": {"-0.2": 22.3, "-0.1": 22.8, "+0.1": 18.3, "+0.2": 16.5}, "conductivity_over_the_bulk's_if_all_states_had_one_lifetime": 0.472}}, "density_of_states_at_the_chemical_potential_per_eV_and_atom_of_the_conductor": 2.4, "the_bulk's_density_of_states": 2.21, "mean_of_the_two_faces'_work_functions_eV": 5.72, "adsorption_energy_eV_per_atom": -0.59}, "PBEsol+SOC": {"ballistic_conductance_along": {"[10-1]": {"in_quanta_of_2e2_over_h_per_nm_of_width": 18.1, "per_area_of_the_cross_section_per_fOhm_m2": 1.24, "the_bulk's_per_fOhm_m2": 1.76, "over_the_bulk's": 0.703, "over_the_bare_film's": 0.791, "quanta_with_the_chemical_potential_shifted_by_eV": {"-0.2": 19.0, "-0.1": 19.5, "+0.1": 15.4, "+0.2": 13.9}, "conductivity_over_the_bulk's_if_all_states_had_one_lifetime": 0.465}, "[1-21]": {"in_quanta_of_2e2_over_h_per_nm_of_width": 19.6, "per_area_of_the_cross_section_per_fOhm_m2": 1.34, "the_bulk's_per_fOhm_m2": 1.77, "over_the_bulk's": 0.756, "over_the_bare_film's": 0.888, "quanta_with_the_chemical_potential_shifted_by_eV": {"-0.2": 20.2, "-0.1": 20.9, "+0.1": 17.1, "+0.2": 16.0}, "conductivity_over_the_bulk's_if_all_states_had_one_lifetime": 0.553}}, "density_of_states_at_the_chemical_potential_per_eV_and_atom_of_the_conductor": 1.83, "the_bulk's_density_of_states": 1.74}}, "agreement_on_the_conductance_per_area": {"[10-1]": {"range_across_methods_as_percent_of_their_mean": 16, "it_is": "below the bulk's in every method"}, "[1-21]": {"range_across_methods_as_percent_of_their_mean": 14, "it_is": "below the bulk's in every method"}}, "inside_the_film": {"about": "In PBEsol. The shares of the conductance along [10-1] weigh each state by its projections on the atoms' spheres, which favour d orbitals.", "layers": 5, "spacings_of_the_top_layers_in_the_bulk_and_here_A": [[2.262, 2.269], [2.262, 2.245], [2.262, 2.246]], "the_cover": {"atoms_per_nm2": 7.5, "height_over_the_conductor's_highest_atom_A": 2.27, "bonds_within_1.25_times_its_shortest_A": {"Pt": [2.27]}, "percent_of_the_conductance": 1.5}, "percent_of_the_conductance_by_layer_from_the_top": [["Pt2", 16.0], ["Pt2", 20.7], ["Pt2", 20.7], ["Pt2", 22.2], ["Pt2", 18.8]]}, "structure_in_PBEsol": {"repeat_A": [[4.1548, 2.3988, 0.0], [-1.3849, 2.3988, 0.0]], "currents'_directions": {"[10-1]": [1.0, 0.0, 0.0], "[1-21]": [0.0, -1.0, 0.0]}, "atoms_A": [["Pt", 1.394, 0.804, 7.465], ["Pt", 0.01, 0.005, 9.742], ["Pt", 2.787, 1.608, 11.978], ["Pt", 1.389, 0.801, 14.21], ["Pt", -0.034, -0.021, 16.546], ["Pt", 2.784, 3.205, 7.46], ["Pt", 1.395, 2.403, 9.733], ["Pt", 4.167, 4.004, 11.989], ["Pt", 2.786, 3.206, 14.246], ["Pt", 1.356, 2.381, 16.448], ["Cl", 0.027, 0.015, 18.813]]}, "notes_on_the_results": {"doubts": ["Cl atoms this close in their rows probably repel one another, so they bind more weakly than in a sparser cover, and their overlap may be much of the change in conductance."]}, "run_times": ["PBEsol relaxation of a bulk crystal, in VASP, 2 runs (1 atoms): 8 to 11 s each on 16 vCPUs (AMD EPYC).", "PBEsol bands of a bulk crystal, in VASP (1 atoms): 111 s on 16 vCPUs (AMD EPYC).", "r²SCAN relaxation of a bulk crystal, in VASP, 2 runs (1 atoms): 14 to 28 s each on 16 vCPUs (AMD EPYC).", "r²SCAN bands of a bulk crystal, in VASP (1 atoms): 319 s on 16 vCPUs (AMD EPYC).", "RPBE relaxation of a bulk crystal, in VASP, 2 runs (1 atoms): 6 to 22 s each on 16 vCPUs (AMD EPYC).", "RPBE bands of a bulk crystal, in VASP (1 atoms): 39 s on 16 vCPUs (AMD EPYC).", "PBEsol bands with spin–orbit coupling of a bulk crystal, in VASP (1 atoms): 564 s on 16 vCPUs (AMD EPYC).", "PBEsol relaxation of a film, in VASP, 13 runs (5 to 11 atoms): 29 to 870 s each on 16 vCPUs (AMD EPYC, Intel Xeon).", "PBEsol single point of a film, in VASP, 7 runs (5 to 11 atoms): 47 to 604 s each on 16 vCPUs (AMD EPYC, Intel Xeon).", "PBEsol bands of a film, in VASP, 2 runs (5 to 11 atoms): 422 to 3,185 s each on 16 vCPUs (AMD EPYC).", "PBEsol single point of a bulk crystal, in VASP (1 atoms): 41 s on 16 vCPUs (AMD EPYC).", "r²SCAN bands of a film, in VASP, 2 runs (5 to 11 atoms): 993 to 6,999 s each on 16 vCPUs (AMD EPYC).", "r²SCAN single point of a bulk crystal, in VASP (1 atoms): 48 s on 16 vCPUs (AMD EPYC).", "RPBE bands of a film, in VASP, 2 runs (5 to 11 atoms): 416 to 2,362 s each on 16 vCPUs (AMD EPYC).", "RPBE single point of a bulk crystal, in VASP (1 atoms): 27 s on 16 vCPUs (Intel Xeon).", "PBEsol bands with spin–orbit coupling of a film, in VASP, 2 runs (5 to 11 atoms): 1,266 to 18,327 s each on 16 vCPUs (AMD EPYC).", "PBEsol relaxation of a film, in VASP, which ended unfinished, 3 runs (11 atoms): 1,344 to 2,042 s each on 16 vCPUs (AMD EPYC, Intel Xeon).", "PBEsol relaxation of a molecule, in VASP, 2 runs (2 atoms): 10 to 11 s each on 16 vCPUs (Intel Xeon).", "PBEsol single point of a molecule, in VASP (2 atoms): 6 s on 16 vCPUs (Intel Xeon).", "r²SCAN single point of a film, in VASP (5 atoms): 189 s on 16 vCPUs (Intel Xeon).", "r²SCAN relaxation of a molecule, in VASP, 2 runs (2 atoms): 20 to 36 s each on 16 vCPUs (Intel Xeon).", "r²SCAN single point of a molecule, in VASP (2 atoms): 18 s on 16 vCPUs (AMD EPYC).", "RPBE single point of a film, in VASP (5 atoms): 65 s on 16 vCPUs (AMD EPYC).", "RPBE relaxation of a molecule, in VASP, 2 runs (2 atoms): 8 to 14 s each on 16 vCPUs (AMD EPYC).", "RPBE single point of a molecule, in VASP (2 atoms): 9 s on 16 vCPUs (AMD EPYC)."]}